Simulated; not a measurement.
{"material": "amorphous SiO₂/largely crystalline HfO₂ with an oxide layer of Ca", "family": "dipole layers between amorphous silica and largely crystalline hafnia", "design": {"dopant": "Ca", "codopant": null, "share": 50}, "added_cations_1e14_per_cm2": {"Ca": 7.26}, "method": "Learned potentials made this structure. NEP89 quenched the two films, and PET-MAD relaxed them, and then, with every mass set to 25 u, melted the middle of the stack at 5000 K, held it at 3200 K for 4.5 ps, cooled it to 1400 K in 9 ps and then to 100 K, and relaxed it. r²SCAN at 500 eV (PAW, Γ point, dipole correction) then relaxed it for up to 12 steps, towards 0.12 eV/Å. Atoms tagged 0 stayed where the potentials put them, and those tagged 2 moved as one body. The undoped stacks' and crystalline oxides' values were calculated beforehand in the DFT code, with the same PAW files. A threshold shift is the vacuum step of a blank, which is the same stack with a layer of HfO₂, less this stack's.", "check_against_measurements": "This method missed its check: for six elements, differences between mean shifts were 0.32 V off, where 0.25 was allowed and predicting no change gives 0.44. That supports a large change's direction, and not its size. The other quantities are unchecked. No measured shift was compared for Ca.", "limits": "There is no silicon channel, gate metal or fixed charge, and the layer was put at the interface by hand. The potentials have no explicit long-range electrostatics. PET-MAD's energies favour large dipoles more than r²SCAN's do, so it probably exaggerates differences between layers. The slab's free faces can set its gap. The melt's height is fixed by an assumed volume for each oxide, which the added thickness mostly repeats.", "note": "This is one small glass. Its step scatters from glass to glass by 0.6 to 1.2 V, depending on the layer, so only the mean of many is a prediction. A state's shares are as the DFT code divides it among the atoms, and another division would give other shares.", "zero_of_the_shifts": "The blank only adds HfO₂ to HfO₂, which should shift nothing, yet its vacuum step lies 0.26 ± 0.05 V from that of the stack with no layer, for an unknown cause. So the zero of these shifts is unsure by about that much, and those from the blank were mostly more negative than the measured ones.", "threshold_shift_of_all_cells_V": {"mean": -0.842, "standard_error": 0.079, "cells": 128, "mean_from_the_stack_with_no_layer": -0.578}, "r2SCAN": {"vacuum_step_hafnia_less_silica_eV": -0.122, "slab_gap_eV": 3.415, "highest_filled_state_shares": {"Si": 0.0, "O": 0.94, "Hf": 0.05, "Ca": 0.0}, "lowest_empty_state_shares": {"Si": 0.0, "O": 0.39, "Hf": 0.61, "Ca": 0.0}, "threshold_shift_V": -1.038, "largest_force_left_eV_per_angstrom": 0.052, "dopants": {"Ca": {"effective_coordination_number": 5.17, "oxygen_bond_angstrom": 2.351, "share_of_its_oxygens_on_Si": 0.4, "share_of_its_oxygens_on_Hf": 0.71}}, "Si_O_Si_bridges": 42, "oxygens_on_one_Si": 11, "O_O_bonds": 0}, "structure_from_the_learned_potentials": {"cell_angstrom": [10.5, 10.5, 29.0], "elements": "Si Si O O Si O Si O Si Si O O O O O O Si O O Si O O Si O O O O O Si O O O O Si O O Si Si O O Si O Si Si O O Si Si O O O O O O Si O O O O O O O Si O O Si O Si Si O O Si O O O O O O Hf O Hf O O O Hf O O O O O O O Hf O O Hf O O O Hf O Hf Hf Hf Hf O Hf O Hf Hf O Hf O O O O O Hf O O Hf Hf O O Hf Hf O O O O O O O O O Hf Hf O O O Hf O Hf Hf O O O O Ca O Ca O O Ca Ca O Ca Ca Ca Ca", "tags": "0101000011100001110111100100111111100110000111000101011000111001111011102221111221112111112212221111212212212112212121122121211112111222112111121111111111111111", "positions_angstrom": [[4.026, 0.804, 6.225], [8.732, 4.584, 10.594], [7.85, 9.579, 5.379], [7.984, 5.925, 10.008], [6.425, 9.243, 6.137], [7.815, 1.216, 8.593], [9.622, 6.257, 6.054], [5.628, 2.714, 8.872], [4.789, 6.742, 10.656], [2.469, 2.671, 10.744], [1.57, 5.66, 11.996], [0.784, 2.546, 5.534], [5.471, 4.987, 5.585], [0.204, 5.222, 5.354], [9.85, 6.064, 7.673], [8.279, 9.491, 9.94], [6.94, 2.039, 9.688], [1.898, 10.01, 9.726], [6.724, 6.075, 7.646], [6.692, 6.313, 9.189], [10.107, 4.492, 9.752], [3.411, 3.963, 10.256], [1.677, 5.153, 13.571], [9.876, 7.841, 5.707], [8.093, 5.905, 5.545], [5.104, 0.558, 13.233], [2.8, 4.302, 5.473], [1.184, 4.244, 7.547], [6.19, 7.793, 12.892], [8.779, 4.769, 12.223], [1.338, 6.324, 9.375], [2.221, 2.031, 9.266], [7.667, 7.111, 12.682], [4.585, 3.938, 9.167], [5.406, 5.301, 9.846], [3.598, 0.368, 7.758], [8.024, 10.09, 8.502], [1.75, 6.78, 10.866], [5.865, 7.582, 9.768], [4.524, 2.376, 6.069], [1.084, 0.961, 5.837], [5.212, 10.276, 5.753], [9.383, 9.387, 5.949], [6.448, 0.255, 12.349], [0.548, 4.093, 14.146], [3.624, 1.796, 11.501], [1.238, 4.073, 5.935], [2.177, 0.593, 8.547], [4.113, 4.438, 7.726], [6.476, 1.147, 10.974], [6.049, 7.687, 5.738], [3.294, 7.153, 10.503], [2.629, 0.649, 5.356], [6.122, 1.914, 16.733], [8.107, 5.674, 13.494], [6.734, 9.429, 7.739], [9.28, 9.691, 7.554], [1.032, 0.646, 7.425], [7.82, 3.279, 10.279], [1.205, 2.856, 11.639], [1.01, 8.153, 11.323], [10.432, 10.447, 5.256], [4.257, 4.004, 6.168], [9.115, 6.306, 14.568], [6.805, 5.048, 14.223], [1.483, 9.759, 11.295], [0.229, 0.032, 11.903], [0.467, 5.274, 8.567], [3.548, 0.816, 12.765], [7.743, 0.377, 13.293], [2.818, 9.944, 12.241], [6.55, 6.152, 6.052], [5.601, 9.843, 22.932], [8.067, 8.424, 21.59], [3.052, 9.967, 23.046], [0.494, 1.573, 15.239], [7.775, 2.487, 19.746], [0.248, 1.319, 20.966], [2.099, 2.916, 15.236], [0.074, 9.994, 23.089], [9.903, 1.42, 22.736], [4.482, 0.279, 18.292], [0.236, 8.077, 20.938], [0.353, 4.882, 20.916], [9.67, 4.758, 22.603], [4.846, 4.9, 16.375], [6.306, 3.953, 18.358], [9.775, 3.414, 18.63], [0.662, 1.125, 18.054], [3.003, 2.05, 16.756], [3.163, 6.624, 22.973], [8.091, 4.572, 21.419], [6.524, 3.896, 16.115], [0.667, 3.083, 22.882], [8.536, 6.45, 23.064], [6.823, 10.028, 21.363], [0.208, 8.378, 17.565], [9.85, 6.036, 18.365], [5.464, 5.193, 20.913], [2.28, 8.447, 18.256], [5.631, 1.368, 21.127], [5.798, 9.126, 18.281], [4.306, 8.306, 22.484], [1.996, 3.079, 21.357], [7.61, 0.712, 15.622], [2.819, 8.333, 21.07], [1.708, 10.03, 21.439], [7.812, 6.474, 19.71], [4.358, 1.12, 22.736], [0.226, 10.43, 16.493], [2.0, 6.479, 19.097], [9.728, 8.099, 22.641], [0.476, 6.51, 22.945], [5.54, 8.472, 20.687], [2.896, 4.872, 21.129], [8.128, 4.754, 16.899], [5.884, 1.81, 23.744], [0.846, 4.748, 18.702], [6.23, 9.797, 16.341], [8.754, 3.03, 23.445], [7.032, 6.398, 21.546], [9.39, 1.289, 19.171], [8.142, 0.94, 22.015], [1.768, 3.084, 19.377], [4.426, 5.007, 22.638], [8.124, 4.553, 18.967], [9.379, 9.869, 19.53], [8.835, 1.077, 17.195], [2.169, 9.666, 16.593], [3.582, 3.084, 22.807], [2.063, 10.021, 19.428], [7.596, 8.2, 17.883], [5.749, 7.898, 14.398], [5.655, 6.836, 22.92], [2.836, 1.215, 21.215], [1.79, 6.534, 21.375], [5.919, 1.907, 18.884], [1.251, 4.346, 16.765], [6.114, 4.363, 23.424], [6.838, 0.016, 19.35], [2.73, 1.407, 18.623], [9.103, 9.726, 15.436], [9.201, 7.951, 19.003], [6.943, 2.877, 22.505], [5.133, 6.706, 12.213], [4.184, 7.946, 17.953], [1.897, 6.471, 14.483], [6.292, 9.148, 12.004], [10.173, 2.037, 12.989], [2.924, 1.369, 14.129], [4.286, 6.081, 14.673], [4.175, 2.732, 19.258], [3.023, 4.246, 13.912], [9.017, 9.043, 11.854], [4.163, 0.271, 15.898], [7.933, 2.584, 15.012], [4.389, 5.014, 18.792], [0.256, 6.425, 15.993], [9.681, 3.214, 16.284], [7.652, 7.907, 15.691]]}, "structure_after_r2SCAN": {"cell_angstrom": [10.5, 10.5, 29.0], "elements": "Si Si O O Si O Si O Si Si O O O O O O Si O O Si O O Si O O O O O Si O O O O Si O O Si Si O O Si O Si Si O O Si Si O O O O O O Si O O O O O O O Si O O Si O Si Si O O Si O O O O O O Hf O Hf O O O Hf O O O O O O O Hf O O Hf O O O Hf O Hf Hf Hf Hf O Hf O Hf Hf O Hf O O O O O Hf O O Hf Hf O O Hf Hf O O O O O O O O O Hf Hf O O O Hf O Hf Hf O O O O Ca O Ca O O Ca Ca O Ca Ca Ca Ca", "tags": "0101000011100001110111100100111111100110000111000101011000111001111011102221111221112111112212221111212212212112212121122121211112111222112111121111111111111111", "positions_angstrom": [[4.026, 0.804, 6.225], [8.807, 4.556, 10.525], [7.85, 9.579, 5.379], [8.081, 5.903, 9.938], [6.425, 9.243, 6.137], [7.815, 1.216, 8.593], [9.622, 6.257, 6.054], [5.628, 2.714, 8.872], [4.862, 6.762, 10.626], [2.574, 2.644, 10.711], [1.719, 5.656, 11.887], [0.784, 2.546, 5.534], [5.471, 4.987, 5.585], [0.204, 5.222, 5.354], [9.85, 6.064, 7.673], [8.324, 9.508, 9.937], [6.957, 2.061, 9.66], [1.962, 9.979, 9.689], [6.724, 6.075, 7.646], [6.761, 6.304, 9.184], [10.176, 4.411, 9.7], [3.464, 3.965, 10.246], [1.984, 5.206, 13.448], [9.876, 7.841, 5.707], [8.093, 5.905, 5.545], [5.306, 0.482, 13.116], [2.8, 4.302, 5.473], [1.184, 4.244, 7.547], [6.375, 7.768, 12.778], [9.004, 4.758, 12.117], [1.351, 6.348, 9.328], [2.201, 2.04, 9.244], [7.833, 7.092, 12.467], [4.625, 3.956, 9.158], [5.468, 5.301, 9.833], [3.598, 0.368, 7.758], [8.024, 10.09, 8.502], [1.842, 6.8, 10.793], [5.955, 7.582, 9.748], [4.524, 2.376, 6.069], [1.084, 0.961, 5.837], [5.212, 10.276, 5.753], [9.383, 9.387, 5.949], [6.638, 0.188, 12.229], [0.863, 4.201, 14.093], [3.771, 1.695, 11.31], [1.238, 4.073, 5.935], [2.177, 0.593, 8.547], [4.113, 4.438, 7.726], [6.552, 1.15, 10.925], [6.049, 7.687, 5.738], [3.379, 7.178, 10.406], [2.629, 0.649, 5.356], [6.684, 1.97, 16.462], [8.407, 5.745, 13.327], [6.734, 9.429, 7.739], [9.28, 9.691, 7.554], [1.032, 0.646, 7.425], [7.835, 3.306, 10.227], [1.386, 2.858, 11.684], [1.104, 8.156, 11.292], [10.432, 10.447, 5.256], [4.257, 4.004, 6.168], [9.459, 6.492, 14.264], [7.16, 5.091, 14.098], [1.62, 9.746, 11.274], [0.404, 0.058, 11.886], [0.467, 5.274, 8.567], [3.766, 0.752, 12.607], [7.962, 0.3, 13.13], [3.0, 9.875, 12.156], [6.55, 6.152, 6.052], [6.308, 9.888, 22.628], [8.774, 8.468, 21.286], [3.758, 10.011, 22.741], [0.942, 1.63, 15.052], [8.376, 2.566, 19.507], [0.943, 1.366, 20.664], [2.539, 2.954, 15.045], [0.781, 10.039, 22.784], [10.61, 1.465, 22.431], [5.106, 0.348, 18.044], [0.932, 8.117, 20.632], [1.058, 4.929, 20.63], [10.377, 4.802, 22.298], [5.304, 4.854, 16.211], [6.901, 3.99, 18.092], [10.375, 3.466, 18.393], [1.239, 1.148, 17.804], [3.585, 2.101, 16.482], [3.869, 6.669, 22.669], [8.798, 4.616, 21.114], [7.027, 3.951, 15.91], [1.373, 3.128, 22.578], [9.242, 6.494, 22.759], [7.529, 10.073, 21.058], [0.767, 8.421, 17.266], [10.462, 6.086, 18.103], [6.181, 5.215, 20.613], [2.858, 8.478, 17.932], [6.337, 1.412, 20.822], [6.38, 9.182, 18.069], [5.013, 8.351, 22.18], [2.703, 3.124, 21.052], [8.134, 0.763, 15.42], [3.526, 8.378, 20.765], [2.414, 10.074, 21.135], [8.425, 6.524, 19.394], [5.065, 1.165, 22.432], [0.756, 10.457, 16.25], [2.645, 6.515, 18.806], [10.435, 8.143, 22.336], [1.182, 6.554, 22.64], [6.217, 8.552, 20.332], [3.603, 4.916, 20.825], [8.69, 4.827, 16.62], [6.59, 1.855, 23.44], [1.449, 4.798, 18.449], [6.78, 9.856, 16.099], [9.46, 3.074, 23.14], [7.739, 6.443, 21.242], [9.988, 1.333, 18.938], [8.848, 0.984, 21.71], [2.402, 3.139, 19.078], [5.132, 5.052, 22.334], [8.717, 4.594, 18.71], [10.015, 9.909, 19.276], [9.388, 1.123, 16.974], [2.728, 9.748, 16.322], [4.289, 3.129, 22.503], [2.704, 10.038, 19.122], [8.186, 8.275, 17.623], [6.05, 7.898, 14.308], [6.361, 6.881, 22.616], [3.543, 1.26, 20.911], [2.496, 6.578, 21.071], [6.52, 1.952, 18.648], [1.814, 4.379, 16.531], [6.821, 4.407, 23.12], [7.51, 0.086, 19.046], [3.324, 1.446, 18.332], [9.619, 9.795, 15.156], [9.801, 8.009, 18.727], [7.65, 2.922, 22.2], [5.236, 6.715, 12.173], [4.766, 8.03, 17.596], [2.248, 6.544, 14.318], [6.42, 9.106, 11.877], [10.319, 2.098, 12.988], [3.236, 1.388, 13.949], [4.572, 6.126, 14.649], [4.782, 2.762, 19.025], [3.356, 4.315, 13.698], [9.225, 9.058, 11.822], [4.707, 0.294, 15.621], [8.515, 2.606, 14.705], [4.954, 5.015, 18.573], [0.564, 6.4, 15.781], [10.196, 3.242, 16.093], [8.078, 8.033, 15.439]]}, "run_times": ["melt and quench of 2 cells with the learned potential PET-MAD, 64 runs (160 atoms): 2,224 to 5,007 s each on 4 vCPUs (AMD EPYC, Intel Xeon).", "r²SCAN relaxation, 128 runs (160 atoms): 94 to 841 s each on 16 vCPUs (AMD EPYC, Intel Xeon).", "HSE06 single point, 4 runs (160 atoms): 440 to 697 s each on 16 vCPUs (AMD EPYC, Intel Xeon)."]}